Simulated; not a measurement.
{"formula": "BaCa2F7", "space_group": "C2/m", "property": "effective masses", "method": {"name": "r²SCAN without spin–orbit coupling or phonons, as the bare bands' conductivity masses, averaged over each edge's carriers at 300 K", "program": "The DFT code and BoltzTraP2 26.3.1", "known_error": "We have no test on magnets or on bands as narrow as its electrons' and holes', whose masses depend strongly on the functional, and whose real carriers often hop as small polarons."}, "notes": ["A carrier's mass is the harmonic mean over directions.", "The distance to the next band is the least at one k-point, among the states within 0.1 eV of the edge.", "A density-of-states mass is that of one band with both spins which would hold as many carriers.", "The moments are held in their order, which a real crystal may have lost at 300 K. Another order, even of nearly the same energy, can halve or double a heavy mass.", "Values are capped at 50 mₑ. A heavier mass is only rough, and the interpolation's noise can make it far too light.", "Coordinates of k are in the reciprocal axes of the conventional cell.", "The remaining notes are on the crystal's structure and ground state.", "Where the moments lie on non-metals, the gap in r²SCAN can be far narrower than a hybrid functional's.", "r²SCAN can choose the wrong magnetic order, or give one to a crystal that really has none."], "caution": "Some of these results are doubtful; see the notes after them.", "values": {"electron_mass_mₑ": 17, "electron_masses_by_direction_mₑ": {"at 7° from a": 7.9, "along b": 26, "at 7° from the normal to the ab plane": "over 50"}, "electron_density_of_states_mass_mₑ": 15, "effective_density_of_conduction_states_at_300_K_per_cm3": 1.4e+21, "conduction_bottom_at": "zone-boundary point k = (0.5, 0.5, 0)", "distance_to_the_next_conduction_band_of_its_spin_eV": "over 5", "distance_to_the_conduction_bottom_of_the_other_spin_eV": "over 5", "hole_mass_mₑ": 3.7, "hole_masses_by_direction_mₑ": {"at 18° from a": 1.5, "at 18° from the normal to the ab plane": 15, "along b": 19}, "hole_density_of_states_mass_mₑ": 4.3, "effective_density_of_valence_states_at_300_K_per_cm3": 2.2e+20, "valence_top_at": "zone-boundary point k = (0, 0, 0.5)", "distance_to_the_next_valence_band_of_its_spin_eV": 0.05, "distance_to_the_valence_top_of_the_other_spin_eV": 0.19}, "structure": {"cell": {"a": 18.167, "b": 4.026, "c": 3.948, "beta": 99.65}, "sites": [["Ba", "2a", 0, 0, 0], ["Ca", "4i", 0.3252, 0, 0.3082], ["F", "2d", 0, 0.5, 0.5], ["F", "4i", 0.1099, 0, 0.6461], ["F", "4i", 0.2571, 0, 0.7551], ["F", "4i", 0.4046, 0, 0.8411]], "relaxed_in": "r²SCAN", "starting_structure": "a calculated one from the Alexandria database"}, "ground_state": {"method": "r²SCAN", "program": "dft", "energy_above_hull_meV_per_atom": 52, "magnetic_order": "ferromagnetic"}, "notes_on_the_results": {"notes": ["Electrons, whose edge lies at the zone-boundary point k = (0.5, 0.5, 0): 7.91 mₑ at 7° from a, 26.0 along b and 77 at 7° from the normal to the ab plane, with a harmonic mean of 16.9. Their density-of-states mass, that of one band with both spins which would hold as many carriers as all their valleys do, is 14.8 mₑ. At the edge's own wavevector, the next band of its spin lies 9.07 eV higher. Among the states within 0.1 eV of the edge, that vertical distance falls to about 7.82 eV. The other spin's edge lies about 7.81 eV higher.", "HSE06 puts the conduction bottom at zone-boundary point k = (1, 0, 0), so the electrons' masses may differ from these.", "The gap of these bands, 0.40 eV, is well under HSE06's, 1.38, so their edges may be other states than the real ones, or have other shapes.", "The remaining notes are on the crystal's structure and ground state.", "The crystal's relaxation began in space group I4/mmm with 10 atoms in the primitive cell, and didn't keep that symmetry."]}, "run_times": {"this_property": ["r²SCAN single point with band energies, 6 runs (10 atoms, 280 k-points, spin-polarised): from 10 s (bands at 1 k-point) to 40 s (bands at 102 k-points) on 16 vCPUs, summing to 2.5 min.", "BoltzTraP2, band interpolation and Boltzmann transport (10 atoms, 13 bands, 631 irreducible k-points): 16 s on 4 vCPUs (AMD EPYC).", "Together these used 42 vCPU-minutes."]}}